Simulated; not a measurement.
{"formula": "Cu3NbS4", "space_group": "P-43m", "property": "point defect", "of": {"defect": "W on Nb's site"}, "method": {"name": "r²SCAN supercell at one k-point, searched from several starting structures in PBEsol, corrected for its size, and set against HSE06's band edges", "program": "VASP 6.6.1, with our DFT code for the band edges and the permittivity, and pydefect 0.10.1 for the correction", "known_error": "Twenty donors' levels were 0.15 eV from measured ones on average, but the seven deeper than 0.1 eV were 0.4 off and the worst 1.4; formation energies were 0.5 eV off for Schottky and Frenkel pairs, nearly all in halides, and a like calculation of neutral oxygen vacancies was 0.8 eV off."}, "notes": ["Charges from +1 to −1 were calculated, in a supercell of 48 atoms whose images lie 9.5 Å apart. There, at one mean-value k-point, away from Γ, VASP relaxed nine defect structures with PBEsol, and then, with r²SCAN, the best at each charge that the defect held. A relaxation stops, often at its first step in the second functional, once it is predicted to gain under 4 meV more in the first or 8 meV in the second, and that gain is counted. One that runs out of steps may have up to 50 meV left. The size correction (after Kumagai and Oba) uses a static permittivity of 6.4.", "Where W has a partly filled d or f shell, its levels are less sure, since r²SCAN misplaces such a shell.", "The remaining notes are on the crystal's structure and ground state.", "r²SCAN puts Cu's and Ag's filled d levels too high, so such a compound's gap is typically 0.6 to 1.1 eV too narrow, and can close."], "caution": "Some of these results are doubtful; see the notes after them.", "values": {"host_band_gap_eV": 2.63, "stable_charges": [1, 0, -1], "transition_levels": [{"charges": "+1/0", "above_valence_band_eV": 1.83, "below_conduction_band_eV": 0.8}, {"charges": "0/-1", "above_valence_band_eV": 2.53, "below_conduction_band_eV": 0.1}], "formation_energy_with_fermi_level_at_valence_band_top_eV": {"+1": -1.02, "0": 0.81, "-1": 3.33}, "formation_energy_with_fermi_level_in_mid_gap_eV": 0.3, "growth_for_these_energies": {"favours_the_defect": "most", "chemical_potentials_from_elements_at_0_K_eV": {"W": -1.39, "Nb": -3.05}, "in_equilibrium_with": ["solid Cu₃S₂ (structure by analogy)", "solid WS₂ from the Materials Project"]}, "unpaired_electrons": {"+1": 0, "0": 1, "-1": 2}, "capture_of_a_carrier": {"charge_before": 0, "captures": "hole", "zero_phonon_line_eV": 1.83, "relaxation_energy_eV": 0.06, "mean_phonon_energy_meV": null, "huang_rhys_factor": null, "classical_barrier_to_nonradiative_capture_eV": null, "emission_peak_if_radiative_eV": 1.77, "emission_width_at_300_K_eV": 0.13}}, "structure": {"cell": {"a": 5.485}, "sites": [["Cu", "3c", 0, 0.5, 0.5], ["Nb", "1b", 0.5, 0.5, 0.5], ["S", "4e", 0.2568, 0.2568, 0.2568]], "relaxed_in": "r²SCAN", "starting_structure": "a measured one from the Crystallography Open Database"}, "ground_state": {"method": "r²SCAN", "program": "our DFT code", "energy_above_hull_meV_per_atom": 0, "magnetic_order": "none"}, "notes_on_the_results": {"notes": ["Aligned by the mean electrostatic potential, HSE06's valence-band top lies 0.63 eV below r²SCAN's, and its conduction-band bottom 0.17 eV above r²SCAN's, whose gap is 1.83 eV with the supercell's settings. Unless it is said below, a deep level stays put while those edges move, so its depth changes by that edge's shift.", "At a charge of +1, it has 4 S at 2.26 Å and 6 Cu at 2.72 Å, where Nb had 4 S at 2.31 Å and 6 Cu at 2.74 Å. At a charge of 0, with one unpaired electron and 63% of the atoms' spin on one W, it has 4 S at 2.28 Å and 6 Cu at 2.73 Å, where Nb had 4 S at 2.31 Å and 6 Cu at 2.74 Å. At a charge of −1, with two unpaired electrons and 53% of the atoms' spin on one W, it has 4 S at 2.30 Å and 6 Cu at 2.73 Å, where Nb had 4 S at 2.31 Å and 6 Cu at 2.74 Å.", "At a charge of 0 the defect can capture a hole from the valence-band top, which frees 1.83 eV. The atoms then move, by 0.4 amu^½ Å in mass-weighted distance, and give 0.06 eV to phonons, so the emission peaks at 1.77 eV. They relax too little within the cell for the phonons' energy to be told from noise, but by a classical estimate the band is 0.13 eV wide at half its height at 300 K. As it came, that energy is 49 meV, for a Huang–Rhys factor of 1.2, which is only for information. The two states' parabolas cross 13.8 eV up, which is the classical barrier to capture without light. Any error in HSE06's gap passes into these energies. With so little relaxation the barrier can't be told from noise either. In our tests in GaN, this method's emission peaks were 0.15 to 0.9 eV too low.", "With the Fermi level less than 1.02 eV above the valence-band top its energy is below zero, so it would form until it had pushed the Fermi level back.", "The level (0/−1) lies inside r²SCAN's own conduction band, and would leave the gap if it moved with that edge to HSE06's. The level (0/−1) lies so near the conduction-band bottom that the charge −1 may not be stable. Each charge's spin was chosen in PBEsol, at a k-point that splits degenerate levels, so a higher one may be the true one. Only the nearest neighbours are listed, so longer bonds may be left out. HSE06 often makes so wide a gap too narrow, by a few tenths of an eV or, in the widest, by over 2 eV, so levels may lie further from one edge or both than is given, and one just inside the true gap may be missed. The edges' error also passes into the formation energies of charged states, and of those with a shallow or localised carrier."]}, "run_times": {"this_property": ["Our DFT code, r²SCAN single point (8 atoms, 54 k-points): 7 s on 4 vCPUs (AMD EPYC).", "Our DFT code, HSE06 single point with band energies (8 atoms, 54 k-points, bands at 5 k-points): 41 s on 16 vCPUs (AMD EPYC).", "Our DFT code, r²SCAN single point with band energies (8 atoms, 108 k-points, bands at 4 k-points): 8 s on 4 vCPUs (AMD EPYC).", "Our DFT code, r²SCAN DFPT Γ-point phonons, permittivity and Born charges with their ground state (8 atoms, 5×5×5 k-mesh, further k-points of its own for the field's response): 19 s on 16 vCPUs (AMD EPYC).", "pydefect, finite-size charge corrections, 11 runs: 2 to 4 s each on 4 vCPUs (AMD EPYC), summing to 28 s.", "Its runs, timed or not, include those on the perfect crystal, and any on an element, but not those behind its hull of competing phases."]}}